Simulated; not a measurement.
{"material": "A free film of non-polar orthorhombic (Pbcn) ZrO2 with (110) faces, 4 layers of cations thick, at its crystal's own lattice, with 2 × (H2O taken up) on each face of the cell", "series": ["A free film of non-polar orthorhombic (Pbcn) ZrO2 with (110) faces, 4 layers of cations thick, at its crystal's own lattice, with both faces ended alike. What changes is the ending.", "A free film of a compound in the phase non-polar orthorhombic (Pbcn) with (110) faces, 4 layers of cations thick, at its crystal's own lattice, with 2 × (H2O taken up) on each face of the cell. What changes is the compound.", "A free film of non-polar orthorhombic (Pbcn) ZrO2 with (110) faces, 4 layers of cations thick, at its crystal's own lattice, with n × (H2O taken up) on each face of the cell. What changes is the number n."], "method": "Plane-wave PAW DFT in VASP 6.6.1, with static nuclei and a 600 eV cutoff, on a neutral periodic film of Zr16O36H8 with 14 Å of vacuum and a dipole correction. It was cut from the crystal's r²SCAN+rVV10 structure (indexed on a cell of 5.029, 5.615 and 5.183 Å at 90.0°, 90.0° and 90.0°), with a face of 5.183 × 7.538 Å at 90.0°. Energies are on a 2×1 k-mesh that is shifted off Γ. Levels are on a 2×2 one with Γ, which can miss a band's edge, and so are HSE06's energies, as differences from r²SCAN+rVV10's. One-shot HSE06 is HSE06's energy and levels on r²SCAN+rVV10's orbitals, without self-consistency. There is no vibrational energy, substrate or electrode. The learned potential PET-MAD, with an electrostatic term of ours, relaxed 543 arrangements of a face on 1 cut of the crystal, with the inside held, and then 48 whole films. It also relaxed 2 starts made from the forms that like films take at another thickness or strain, in a smaller cell or in a like compound. With steps from PET-MAD, r²SCAN+rVV10 relaxed 8 structures, and this is the lowest that keeps the phase. The others ended +0.23, +0.23, +0.30, +0.30, -0.47, -0.47 and -0.47 eV from it. No larger cell was searched, and no other phase unless this film or a like one fell into it. Every atom was free, with no symmetry. The other functionals' values are single points on that structure and on its crystal's. By our own marks, a film keeps its phase if at most a twentieth of its middle layers' bonds break, as few are new, and as vectors they lie within 0.35 Å of the crystal's on average. A bond that moves by over 1.2 Å counts as broken.", "known_errors": ["r²SCAN+rVV10's adsorption energies of water, with no vibrations, against 10 heats measured on oxides' powders: 39% off on average (our mark is 25%), and 10 are too large in size; the changes between them are 59% off (mark 50%), and 26 of 33 go the right way. This missed our marks.", "r²SCAN+rVV10's adsorption energies of water and ammonia, with no vibrations, against 6 from thermal desorption off single faces of TiO2 and MgO: 24% off on average (our mark is 25%), and 5 are too large in size; the changes between them are 40% off (mark 50%), and 6 of 6 go the right way. This met our marks.", "r²SCAN+rVV10's surface energies with water, against 7 measured on powders: 62% off on average (our mark is 25%), and 0 are too large in size; the changes between them are 92% off (mark 50%), and 13 of 17 go the right way. This missed our marks.", "The crystals' ionisation energies in HSE06, one-shot or self-consistent, against 9 from photoemission on oxides and GaN: 7% off on average (our mark is 10%), and 3 are too large in size; the changes between them are 71% off (mark 50%), and 24 of 27 go the right way. This missed our marks.", "A search with twice the effort, from another seed, found a lower form, by over 0.02 J/m², in 3 of 34 films with an ending or moved ions that keep their phase. The largest gain was 0.09 J/m², or 8% of their mean surface energy.", "The records give the forms so found, but a film with no such start may have missed as much.", "With hydrogen on the faces, the levels depend on which of several nearly tied arrangements is lowest. In 33 of our first 94 watered films with several forms, those within 0.1 eV of each other differed by over 0.5 eV in the vacuum's step, and by up to 1.9 eV, or 30% of an ionisation energy.", "In PBEsol, Quantum ESPRESSO's energies for each area differ from VASP's by 1.1% on average, in 82 of our bare films.", "On average over the 319 of our bare ZrO2 films that had both, one-shot HSE06 differs from self-consistent HSE06 by 0.2% in the energy for each area, +0.05 eV (+0.6%) in the ionisation energy and +0.12 eV (+2.4%) in the gap."], "doubts": ["Some of these results are doubtful; see the notes after them."], "thickness_at_the_crystal's_density_nm": 1.5, "r²SCAN+rVV10_phase": "Of the 60 bonds that its middle has as cut, it has broken 0, and it has made 2 new. As vectors they lie 0.27 Å from the crystal's. The coordination there is 6.1. So it keeps its phase. It is only metastable, as another film that was found lies 0.47 eV a cell (29 meV per cation) lower in r²SCAN+rVV10, at the same lattice. Of the 60 bonds that that one's middle has as cut, it has broken 0, and it has made 10 new. As vectors they lie 0.40 Å from the crystal's. The coordination there is 6.5. So it has left its phase, as it was cut. Of the compound's crystals that we calculated, each turned and strained to fit, the nearest to its middle is polar orthorhombic (Pca2₁), with the atoms a root-mean-square 0.09 Å off, and the next is non-polar orthorhombic (Pbcn), at 0.31 Å.", "energies": {"about": "The film's energy over that of its crystal and the gases, for the area of its two faces, so it's their mean. The cell takes up 4 H2O, as free molecules at 0 K.", "surface_energy_J_per_m2": {"r²SCAN+rVV10": 0.05, "r²SCAN": -0.013, "PBEsol": -0.044, "LDA": -0.167, "one-shot HSE06": 0.083}, "the_compound's_usual_phase": "monoclinic (P2₁/c)", "the_film's_energy_over_that_phase's_crystal_and_the_gases_meV_per_cation": {"r²SCAN+rVV10": 157.8, "r²SCAN": 122.1, "PBEsol": 146.2, "LDA": 147.2, "one-shot HSE06": 134.0}, "its_own_crystal's_part_of_that_meV_per_cation": {"r²SCAN+rVV10": 142.5, "r²SCAN": 125.9, "PBEsol": 159.5, "LDA": 198.1, "one-shot HSE06": 108.6}, "coverage": "5.12 × (H2O taken up) per nm²", "energy_of_the_change_from_the_bare_film_eV": {"for": "each (H2O taken up)", "r²SCAN+rVV10": -1.961, "r²SCAN": -1.824, "PBEsol": -1.669, "LDA": -1.983, "one-shot HSE06": -1.653, "methods_agree_on_the_sign": "yes"}}, "r²SCAN+rVV10_stress": {"about": "The film's stress beyond its crystal's, as the mean of its two faces. It's positive where a face would shrink, and x is along the cell's first axis.", "surface_stress_N_per_m": {"xx": 3.08, "yy": 4.34, "xy": 0.93}}, "levels_eV": {"the_top's_vacuum_over_the_bottom's": {"r²SCAN+rVV10": 0.0, "r²SCAN": 0.0, "PBEsol": 0.0, "LDA": 0.0}, "about_the_edges": "Against the vacuum beside each face. The film's own edges are its last filled and first empty levels, wherever in the film they lie. The crystal's edges are those of the bulk, placed by the mean potential at the middle layers' cations, so they leave out surface states and confinement.", "the_film's_own_edges": {"r²SCAN+rVV10": {"top": {"ionisation_energy": 6.64, "electron_affinity": 1.94}, "bottom": {"ionisation_energy": 6.64, "electron_affinity": 1.94}, "gap": 4.7}, "one-shot HSE06": {"top": {"ionisation_energy": 7.39, "electron_affinity": 1.46}, "bottom": {"ionisation_energy": 7.39, "electron_affinity": 1.46}, "gap": 5.93}}, "the_crystal's_edges": {"r²SCAN+rVV10": {"top": {"ionisation_energy": 6.94, "electron_affinity": 1.86}, "bottom": {"ionisation_energy": 6.94, "electron_affinity": 1.85}, "gap": 5.08}, "one-shot HSE06": {"top": {"ionisation_energy": 7.69, "electron_affinity": 1.35}, "bottom": {"ionisation_energy": 7.69, "electron_affinity": 1.35}, "gap": 6.34}}, "change_in_the_crystal's_ionisation_energy_from_the_bare_film_as_the_faces'_mean": {"r²SCAN+rVV10": 0.34, "one-shot HSE06": 0.33, "methods_agree_on_the_sign": "yes"}}, "r²SCAN+rVV10_structure": {"about": "Coordinations are Hoppe's effective ones, with their weighted bond lengths. An anion's charge is Bader's, with its hydrogens'. A face's anions are those down to 1.2 Å under its outer layer of cations.", "space_group_within_0.05_A": "P-1", "its_cut_leaves_two_like_faces": true, "the_crystal": {"coordination": 5.7, "bond_A": 2.096, "bader_charge_e": 2.69, "anions": ["8 O on 3 cations at 2.11 Å, -1.34 e"]}, "layers_of_cations_from_the_top": {"coordination": [5.9, 6.1, 6.1, 5.9], "bond_A": [2.117, 2.132, 2.132, 2.117], "bader_charge_e": [2.68, 2.68, 2.68, 2.68]}, "spacings_between_them_A": [3.607, 3.64, 3.608], "their_changes_from_the_crystal's_percent": [-3.7, -2.8, -3.7], "each_face's_anions_and_any_foreign_ones_inside": {"top": ["4 O on 3 cations at 2.12 Å, -1.33 e", "2 O on 4 cations at 2.23 Å, -1.35 e", "2 OH on 1 cation at 1.99 Å, -0.67 e", "1 OH on 2 cations at 2.18 Å, -0.70 e", "1 OH on 3 cations at 2.32 Å, -0.71 e"], "bottom": ["4 O on 3 cations at 2.12 Å, -1.33 e", "2 O on 4 cations at 2.23 Å, -1.35 e", "2 OH on 1 cation at 1.99 Å, -0.67 e", "1 OH on 2 cations at 2.18 Å, -0.70 e", "1 OH on 3 cations at 2.32 Å, -0.71 e"]}, "cell_A": [[5.183, 0.0, 0.0], [0.0, 7.538, 0.0], [0.0, 0.0, 31.9]], "fractional_positions": {"H": "0.3159 0.5054 0.7811; 0.2122 0.1396 0.7649; 0.9226 0.7359 0.7330; 0.7188 0.1389 0.7326; 0.2806 0.6471 0.2673; 0.0775 0.0492 0.2669; 0.7883 0.6457 0.2351; 0.6835 0.2793 0.2189", "O": "0.3226 0.4422 0.7551; 0.1810 0.0228 0.7535; 0.0184 0.7227 0.7073; 0.6472 0.1092 0.7056; 0.4977 0.7454 0.6906; 0.1337 0.2473 0.6813; 0.6260 0.4437 0.6627; 0.0267 0.9511 0.6430; 0.0976 0.5576 0.6371; 0.5289 0.0061 0.6342; 0.5867 0.6703 0.5935; 0.0222 0.2341 0.5921; 0.5150 0.2829 0.5798; 0.0880 0.7747 0.5710; 0.5701 0.9758 0.5418; 0.9847 0.4793 0.5346; 0.0593 0.0575 0.5234; 0.4753 0.5549 0.5202; 0.5258 0.2297 0.4797; 0.9412 0.7276 0.4765; 0.0163 0.3057 0.4653; 0.4306 0.8091 0.4583; 0.9126 0.0102 0.4289; 0.4865 0.5021 0.4203; 0.9790 0.5510 0.4079; 0.4138 0.1147 0.4065; 0.4715 0.7787 0.3657; 0.9026 0.2276 0.3628; 0.9736 0.8340 0.3569; 0.3742 0.3414 0.3373; 0.8664 0.5378 0.3187; 0.5024 0.0397 0.3093; 0.3531 0.6760 0.2943; 0.9817 0.0625 0.2926; 0.8198 0.7625 0.2465; 0.6773 0.3428 0.2449", "Zr": "0.2838 0.9780 0.6945; 0.2916 0.4948 0.6941; 0.7777 0.7303 0.6465; 0.7961 0.2124 0.6454; 0.2667 0.0154 0.5841; 0.2657 0.5019 0.5800; 0.7646 0.7437 0.5339; 0.7717 0.2445 0.5302; 0.2290 0.5409 0.4698; 0.2358 0.0414 0.4660; 0.7349 0.2828 0.4200; 0.7337 0.7691 0.4159; 0.2040 0.5727 0.3545; 0.2224 0.0551 0.3535; 0.7085 0.2903 0.3059; 0.7165 0.8074 0.3055"}}, "notes_on_the_results": {"doubts": ["ZrO2's free Pbcn crystal isn't quite a minimum in r²SCAN+rVV10. ", "The bare film that its change counts from is only metastable, 0.07 J/m² over one that has left the phase, in r²SCAN+rVV10.", "No barrier towards the lower film was calculated, so this one may only rest on a shoulder on the way there."]}, "run_times": ["a crystal's r²SCAN+rVV10 relaxation in VASP, with steps from PET-MAD, 10 runs (12 to 24 atoms): 274 to 1,537 s each on 16 vCPUs (AMD EPYC, Intel Xeon).", "a search of the faces with the learned potential PET-MAD, 5 runs (48 to 60 atoms): 299 to 565 s each on 16 vCPUs (AMD EPYC, Intel Xeon).", "a film's r²SCAN+rVV10 relaxation in VASP, with steps from PET-MAD, 14 runs (48 to 60 atoms): 443 to 2,232 s each on 16 vCPUs (AMD EPYC, Intel Xeon).", "relaxations with the learned potential PET-MAD, 3 runs (48 to 60 atoms): 48 to 153 s each on 8 vCPUs (AMD EPYC, Intel Xeon).", "a film's single points in VASP, in r²SCAN+rVV10, r²SCAN, PBEsol and the LDA, with Bader's charges by critic2, 2 runs (48 to 60 atoms): 467 to 1,054 s each on 16 vCPUs (AMD EPYC, Intel Xeon).", "a film's one-shot HSE06 single point in VASP, after one in r²SCAN+rVV10, 2 runs (48 to 60 atoms): 1,040 to 1,733 s each on 16 vCPUs (AMD EPYC, Intel Xeon).", "a crystal's single points in VASP, in r²SCAN+rVV10, r²SCAN, PBEsol and the LDA, with Bader's charges by critic2 (12 atoms): 157 s on 8 vCPUs (Intel Xeon).", "a crystal's one-shot HSE06 single point in VASP, after one in r²SCAN+rVV10, 3 runs (12 atoms): 168 to 199 s each on 8 vCPUs (AMD EPYC, Intel Xeon).", "a crystal's single points in VASP, in r²SCAN+rVV10, r²SCAN, PBEsol and the LDA, with Bader's charges by critic2, 2 runs (12 atoms): 179 to 256 s each on 16 vCPUs (AMD EPYC).", "a film's HSE06 single point in VASP, after one in r²SCAN+rVV10 (48 atoms): 4,235 s on 32 vCPUs (AMD EPYC).", "a crystal's HSE06 single point in VASP, after one in r²SCAN+rVV10 (12 atoms): 1,324 s on 32 vCPUs (AMD EPYC).", "a crystal's r²SCAN+rVV10 relaxation in VASP, with steps from PET-MAD, 2 runs (12 atoms): 330 to 446 s each on 8 vCPUs (Intel Xeon).", "a molecule's r²SCAN+rVV10 relaxation in VASP, and its single points in the other functionals (3 atoms): 457 s on 16 vCPUs (AMD EPYC)."]}